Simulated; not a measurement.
{"series": "Si–H–Si → Si–Si + H on a nearby anion, in a cell of charge +1, at the vacancy that O254 leaves in a stack of orthorhombic HfO₂(100) on amorphous SiO₂, and in stacks of the same bonding, by the share of Zr among Hf and Zr", "what_changes": "the share of Zr among Hf and Zr", "about": "These values are gathered from the members' own records, and the series may have further members that aren't given here. A pair of members is compared in the methods that have both. The methods disagree on it if two put it in opposite orders, each by more than any stated margin, and it's otherwise too close to tell if one is within that margin. Signs are counted likewise. A percentage is null where the mean size is within the margin. Agreement between methods doesn't show that they're right.", "quantities": [{"quantity": "the barrier from the start, in eV", "methods_and_checks": ["Plane-wave PAW DFT, with waves that fade out about a cutoff of 510 eV and end at 561, the one k-point (¼, ¼, ¼) and 0.01 eV of Gaussian smearing. A learned potential proposed each route, and r²SCAN and HSE06 each relaxed its ends and its elastic band, unless a member's note says otherwise. The other hybrids are single points on HSE06's path, and the other functionals on r²SCAN's. Each member has its own lowest route, so the partner atoms can differ, as well as what the series changes. A route has a start and an end. Each is this route's own local minimum, with the reactants or the products side by side, and their lowest form can lie well under it. Against 10 measured activation energies of H₂'s reaction with dangling bonds and of the H's loss, with zero-point terms, HSE06 was 0.35 eV off on average (16% of their size). That missed our marks, but beat predicting no change between like cases. The others' mean misses were: HISS 0.36 eV (17%), r²SCAN 0.39 eV (18%). At the Si and Ge of a channel, its barriers counted from H₂ in the gas were on average 0.33 eV too low (21%), and its energies to free an H atom 0.48 eV too high (18%). Some of the measured barriers count from H₂ dissolved in the oxide, which could move that first error by 0.1 eV (6%) either way. Those are all in Si, SiGe, SiC or SiO₂, and no other material's, passivant's or step's energy was checked."], "members": [{"member": "0%: a vacancy of O, with orthorhombic HfO₂", "HSE06": 1.61, "HISS": 1.86, "r²SCAN": 1.5}, {"member": "50%: a vacancy of O, with orthorhombic Hf₀.₅Zr₀.₅O₂", "HSE06": 1.67, "HISS": 1.93, "r²SCAN": 1.54}], "agreement": {"margin": 0.05, "all methods": {"on_each_member's_sign": {"agree": 2, "disagree": 0}, "on_each_pair's_order": {"agree": 0, "disagree": 0, "too_close_to_tell": 1}}, "HISS against HSE06": {"on_each_member's_sign": {"agree": 2, "disagree": 0}, "on_each_pair's_order": {"agree": 1, "disagree": 0}, "mean_difference": 0.255, "mean_absolute_difference_as_percent_of_the_mean_size": 15.5, "mean_absolute_difference_in_changes_between_members_as_percent_of_their_mean_size": 16.7}, "r²SCAN against HSE06": {"on_each_member's_sign": {"agree": 2, "disagree": 0}, "on_each_pair's_order": {"agree": 0, "disagree": 0, "too_close_to_tell": 1}, "mean_difference": -0.12, "mean_absolute_difference_as_percent_of_the_mean_size": 7.3, "mean_absolute_difference_in_changes_between_members_as_percent_of_their_mean_size": 33.3}}}, {"quantity": "the reverse barrier, in eV", "methods_and_checks": ["Plane-wave PAW DFT, with waves that fade out about a cutoff of 510 eV and end at 561, the one k-point (¼, ¼, ¼) and 0.01 eV of Gaussian smearing. A learned potential proposed each route, and r²SCAN and HSE06 each relaxed its ends and its elastic band, unless a member's note says otherwise. The other hybrids are single points on HSE06's path, and the other functionals on r²SCAN's. Each member has its own lowest route, so the partner atoms can differ, as well as what the series changes. A route has a start and an end. Each is this route's own local minimum, with the reactants or the products side by side, and their lowest form can lie well under it. Against 10 measured activation energies of H₂'s reaction with dangling bonds and of the H's loss, with zero-point terms, HSE06 was 0.35 eV off on average (16% of their size). That missed our marks, but beat predicting no change between like cases. The others' mean misses were: HISS 0.36 eV (17%), r²SCAN 0.39 eV (18%). At the Si and Ge of a channel, its barriers counted from H₂ in the gas were on average 0.33 eV too low (21%), and its energies to free an H atom 0.48 eV too high (18%). Some of the measured barriers count from H₂ dissolved in the oxide, which could move that first error by 0.1 eV (6%) either way. Those are all in Si, SiGe, SiC or SiO₂, and no other material's, passivant's or step's energy was checked."], "members": [{"member": "0%: a vacancy of O, with orthorhombic HfO₂", "HSE06": 3.54, "HISS": 3.82, "r²SCAN": 3.32}, {"member": "50%: a vacancy of O, with orthorhombic Hf₀.₅Zr₀.₅O₂", "HSE06": 3.54, "HISS": 3.82, "r²SCAN": 3.32}], "agreement": {"margin": 0.05, "all methods": {"on_each_member's_sign": {"agree": 2, "disagree": 0}, "on_each_pair's_order": {"agree": 0, "disagree": 0, "too_close_to_tell": 1}}, "HISS against HSE06": {"on_each_member's_sign": {"agree": 2, "disagree": 0}, "on_each_pair's_order": {"agree": 0, "disagree": 0, "too_close_to_tell": 1}, "mean_difference": 0.28, "mean_absolute_difference_as_percent_of_the_mean_size": 7.9, "mean_absolute_difference_in_changes_between_members_as_percent_of_their_mean_size": null}, "r²SCAN against HSE06": {"on_each_member's_sign": {"agree": 2, "disagree": 0}, "on_each_pair's_order": {"agree": 0, "disagree": 0, "too_close_to_tell": 1}, "mean_difference": -0.22, "mean_absolute_difference_as_percent_of_the_mean_size": 6.2, "mean_absolute_difference_in_changes_between_members_as_percent_of_their_mean_size": null}}}, {"quantity": "the reaction energy, in eV", "methods_and_checks": ["Plane-wave PAW DFT, with waves that fade out about a cutoff of 510 eV and end at 561, the one k-point (¼, ¼, ¼) and 0.01 eV of Gaussian smearing. A learned potential proposed each route, and r²SCAN and HSE06 each relaxed its ends and its elastic band, unless a member's note says otherwise. The other hybrids are single points on HSE06's path, and the other functionals on r²SCAN's. Each member has its own lowest route, so the partner atoms can differ, as well as what the series changes. A route has a start and an end. Each is this route's own local minimum, with the reactants or the products side by side, and their lowest form can lie well under it. Against 10 measured activation energies of H₂'s reaction with dangling bonds and of the H's loss, with zero-point terms, HSE06 was 0.35 eV off on average (16% of their size). That missed our marks, but beat predicting no change between like cases. The others' mean misses were: HISS 0.36 eV (17%), r²SCAN 0.39 eV (18%). At the Si and Ge of a channel, its barriers counted from H₂ in the gas were on average 0.33 eV too low (21%), and its energies to free an H atom 0.48 eV too high (18%). Some of the measured barriers count from H₂ dissolved in the oxide, which could move that first error by 0.1 eV (6%) either way. Those are all in Si, SiGe, SiC or SiO₂, and no other material's, passivant's or step's energy was checked."], "members": [{"member": "0%: a vacancy of O, with orthorhombic HfO₂", "HSE06": -1.94, "HISS": -1.96, "r²SCAN": -1.81}, {"member": "50%: a vacancy of O, with orthorhombic Hf₀.₅Zr₀.₅O₂", "HSE06": -1.87, "HISS": -1.89, "r²SCAN": -1.77}], "agreement": {"margin": 0.05, "all methods": {"on_each_member's_sign": {"agree": 2, "disagree": 0}, "on_each_pair's_order": {"agree": 0, "disagree": 0, "too_close_to_tell": 1}}, "HISS against HSE06": {"on_each_member's_sign": {"agree": 2, "disagree": 0}, "on_each_pair's_order": {"agree": 1, "disagree": 0}, "mean_difference": -0.02, "mean_absolute_difference_as_percent_of_the_mean_size": 1.0, "mean_absolute_difference_in_changes_between_members_as_percent_of_their_mean_size": 0.0}, "r²SCAN against HSE06": {"on_each_member's_sign": {"agree": 2, "disagree": 0}, "on_each_pair's_order": {"agree": 0, "disagree": 0, "too_close_to_tell": 1}, "mean_difference": 0.115, "mean_absolute_difference_as_percent_of_the_mean_size": 6.0, "mean_absolute_difference_in_changes_between_members_as_percent_of_their_mean_size": 42.9}}}]}